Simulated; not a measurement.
{"formula": "C", "space_group": "Fd-3m", "property": "point defect", "of": {"defect": "Ir on C's site"}, "method": {"name": "r²SCAN supercell at one k-point, searched from several starting structures in PBEsol, relaxed in VASP, given its energies by single points in our DFT code, corrected for its size, and set against HSE06's band edges, with VASP's changes of energy in a larger supercell of 280 atoms", "program": "VASP 6.6.1 for the supercells' structures, with our DFT code for their energies, our DFT code for the band edges and the permittivity, and pydefect 0.10.1 for the correction", "known_error": "Twenty-nine levels of Ti to Cu, nearly all in tetrahedral semiconductors, were 0.2 eV from measured ones on average, but both in gaps of over 3.5 eV were 0.8 too high; formation energies were 0.5 eV off for Schottky and Frenkel pairs, nearly all in halides, and a like calculation of neutral oxygen vacancies was 0.8 eV off; those tests had no larger supercell and no 4d or 5d guest. All those tests but the oxygen vacancies' had VASP's energies for the supercells, and not our DFT code's. The cells weren't relaxed again in our DFT code, which would usually change the energies only slightly. A capture's relaxation and emission peak are more sensitive to that."}, "notes": ["Where Ir has a partly filled d or f shell, its levels are less sure, since r²SCAN misplaces such a shell.", "Each charge's spin was chosen at a k-point that splits degenerate levels, and in PBEsol unless another came close there, so a higher one may be the true one. Only the nearest neighbours are listed, so longer bonds may be left out. HSE06 often makes so wide a gap too narrow, by a few tenths of an eV or, in the widest, by over 2 eV, so levels may lie further from one edge or both than is given, and one just inside the true gap may be missed. The edges' error also passes into the formation energies of charged states, and of those with a shallow or localised carrier.", "Spin–orbit coupling is left out, though it is strong in the 5d shell of Ir, so any level or spin that involves that shell is less sure.", "The remaining notes are on the crystal's structure and ground state.", "A real form can lie above another if it is made at high pressure or temperature. DFT can also misrank two forms, as r²SCAN puts rutile above anatase, and hcp Co above bcc.", "The gap in r²SCAN is typically 20 to 30% too narrow, by our tests."], "caution": "Some of these results are doubtful; see the notes after them.", "structure": {"origin_choice": 2, "cell": {"a": 3.56}, "sites": [["C", "8a", 0.125, 0.125, 0.125]], "relaxed_in": "r²SCAN", "starting_structure": "a measured one from the Crystallography Open Database"}, "values": {"host_band_gap_eV": 5.3, "stable_charges": [1, 0, -1], "transition_levels": [{"charges": "+1/0", "above_valence_band_eV": 3.35, "below_conduction_band_eV": 1.96}, {"charges": "0/-1", "above_valence_band_eV": 4.45, "below_conduction_band_eV": 0.86}], "formation_energy_with_fermi_level_at_valence_band_top_eV": {"+1": 8.25, "0": 11.6, "-1": 16.04, "-2": 22.3}, "formation_energy_with_fermi_level_in_mid_gap_eV": 10.9, "growth_for_these_energies": {"favours_the_defect": "most", "chemical_potentials_from_elements_at_0_K_eV": {"Ir": 0.0, "C": 0.0}, "in_equilibrium_with": ["the phases into which the crystal would decompose, in its place", "elemental C", "elemental Ir"]}, "unpaired_electrons": {"+1": 0, "0": 1, "-1": 0}, "capture_of_a_carrier": {"charge_before": 0, "captures": "hole", "zero_phonon_line_eV": 3.35, "relaxation_energy_eV": 0.27, "mean_phonon_energy_meV": 99, "huang_rhys_factor": null, "classical_barrier_to_nonradiative_capture_eV": null, "emission_peak_if_radiative_eV": 3.07, "emission_width_at_300_K_eV": 0.4}}, "ground_state": {"method": "r²SCAN", "program": "our DFT code", "energy_above_hull_meV_per_atom": 113, "magnetic_order": "none"}, "notes_on_the_results": {"notes": ["Charges from +1 to −3 were calculated, in a supercell of 128 atoms whose images lie 10.1 Å apart. There, at one mean-value k-point, away from Γ, VASP relaxed 16 defect structures with PBEsol, and then, with r²SCAN, the best at each charge that the defect held. A relaxation stops, often at its first step in the second functional, once it is predicted to gain under 4 meV more in the first or 8 meV in the second, and that gain is counted. One that runs out of steps may have up to 50 meV left. The size correction (after Kumagai and Oba) uses a static permittivity of 5.8.", "Aligned by the mean electrostatic potential, HSE06's valence-band top lies 0.60 eV below r²SCAN's, and its conduction-band bottom 0.38 eV above r²SCAN's, whose gap is 4.32 eV with the supercell's settings. Unless it is said below, a deep level stays put while those edges move, so its depth changes by that edge's shift.", "The formation energies and levels are from single points in our DFT code with r²SCAN, at the same k-point, on the structures that VASP relaxed: the perfect cell's and the defect's at charges of +1, 0, −1, −2 and −3. The elements' energies are our DFT code's too, as the chemical potentials are. The structures, the spins, the orbitals that decide which states count, the changes in the larger supercell and the relaxation that follows a capture are VASP's. So are r²SCAN's own gap and band edges above.", "With r²SCAN, VASP also relaxed the states that are stable or nearly so in a larger supercell, of 280 atoms whose images lie 12.8 Å apart, and corrected them likewise. That changed their energies by −0.26 eV at +1, −0.19 eV at 0 and −0.22 eV at −1. The results include those changes, while the structures, the relaxation that follows a capture and any other state's energy are the first cell's. Counting from the valence-band top, the first cell alone gave (+1/0) at 3.28 eV; (0/−1) at 4.48 eV. A still larger cell might move the formation energy by up to as much again, either way.", "At a charge of −1, it has 4 C at 1.82 to 1.86 Å, where C had 4 C at 1.54 Å. At a charge of 0, with one unpaired electron and 47% of the atoms' spin on one Ir, it has 4 C at 1.83 Å, where C had 4 C at 1.54 Å. At a charge of +1, it has 4 C at 1.82 Å, where C had 4 C at 1.54 Å.", "These energies put the crystal 113 meV per atom above its competing phases of other formulas, so it is taken as level with them, which narrows the chemical potentials' range or fixes them.", "At a charge of 0 the defect can capture a hole from the valence-band top, which frees 3.35 eV. The atoms then move, by 1.4 amu^½ Å in mass-weighted distance, and give 0.27 eV to phonons, so the emission peaks at 3.07 eV. By the forces that set off that motion, the phonons' mean energy is 99 meV. That makes the band 0.39 eV wide at half its height in the cold, and 0.40 eV at 300 K. The classical barrier to capture and the Huang–Rhys factor are too sensitive to the small forces that were left on the initial structure to be given. Any error in HSE06's gap passes into these energies. Stiff modes rule the phonons' mean energy, so a Huang–Rhys factor made from it would be a lower bound. This isn't the light of a transition within Ir's own d or f shells, which wasn't calculated. In our tests in GaN, this method's emission peaks were 0.15 to 0.9 eV too low.", "With the Fermi level at the valence-band top, the formation energy is 29.13 eV at a charge of −3. By these runs that charge is never stable, and in a larger cell the defect may not keep it.", "No growth is in equilibrium with so unstable a crystal. Its own atoms' chemical potentials are on average 0.11 eV higher than those that are used, and one element's may be many times that, which would shift the formation energies, but not the levels. The supercell's shape and volume were held, and the strain around this Ir reaches its images, so the formation energies may be too high or too low.", "The functionals r²SCAN, HSE06 and DD-RSH-CAM agree that this defect can turn positive (a donor level) or negative (an acceptor level), and that it is stable at a charge of +1, 0 and −1. A level counts here however deep it is, and needn't dope the crystal. Of the levels that can be compared, (+1/0) differs most: r²SCAN, HSE06 and DD-RSH-CAM put it 63%, 60% and 61% of the way up their gaps, and differ by 3% of the gap. These results aren't independent: each hybrid starts from r²SCAN's structures and spins and tries no other charge, and r²SCAN takes HSE06's band edges. The programs differ too, since r²SCAN's energies are our DFT code's and a hybrid's are VASP's, which can account for part of any disagreement. In r²SCAN, the two programs put this defect's levels up to 0.06 eV apart, or 1.1% of the gap.", "The remaining notes are on the crystal's structure and ground state.", "Another structure of this formula, a measured one (COD 1200018) in space group R-3m, whose strongest bonds, judged by their lengths, form layers, lies 113 meV per atom below the crystal."]}, "run_times": {"this_property": ["Our DFT code, r²SCAN single point, 7 runs: from 3 s (2 atoms, 9×9×9 k-mesh) to 59 s (128 atoms, 1 k-point, spin-polarised) on 4 vCPUs, summing to 3.5 min.", "Our DFT code, HSE06 single point with band energies (2 atoms, 432 k-points, bands at 2 k-points): 3 s on 16 vCPUs (Intel Xeon).", "Our DFT code, r²SCAN single point with band energies (2 atoms, 12×12×12 k-mesh, bands at 4 k-points): 2 s on 4 vCPUs (AMD EPYC).", "Our DFT code, r²SCAN DFPT Γ-point phonons, permittivity and Born charges with their ground state (2 atoms, 9×9×9 k-mesh, further k-points of its own for the field's response): 4 s on 4 vCPUs (AMD EPYC).", "pydefect, finite-size charge corrections, 21 runs: 2 to 3 s each on 4 vCPUs, summing to 48 s.", "Its runs, timed or not, include those on the perfect crystal, and any on an element, but not those behind its hull of competing phases."]}}